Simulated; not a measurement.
{"formula": "Y3In3UTe8", "space_group": "R-3m", "property": "electric field gradients and quadrupole couplings", "method": {"name": "r²SCAN+rVV10", "program": "dft", "known_error": "In our tests on 74 crystals, none a known magnet or with a U, 83 quadrupole couplings lay typically 10% from the measured ones, but small ones can be far off, and in four salts with nearly degenerate d orbitals Fe's Mössbauer splittings were mostly 1.6 to 3 times too large."}, "notes": ["The gradients are for atoms at rest. Vzz is the tensor's principal value of largest size. A coupling is the size of eQVzz/h, for the isotope's tabulated quadrupole moment Q (Stone, IAEA, INDC(NDS)-0833, 2021). A site's number counts its element's sites in the structure's order.", "Spin–orbit coupling is left out, which can move the gradients at and beside In, U and Te. In our tests it moved some heavy elements' by next to nothing, and Bi's in Bi₂Se₃ by over half.", "The remaining notes are on the crystal's structure and ground state.", "A partly filled 5f shell has several states in r²SCAN, and a calculation can end in one that is up to 0.1 eV per atom above the lowest, with another gap and another ranking of the magnetic orders.", "The ground state's moments on uranium are the spins alone, without the orbital moments that spin–orbit coupling brings. The real moments on uranium, and their order, may be quite different, or they may vanish.", "Spin–orbit coupling, which is left out, splits the 5f bands of uranium, and may change the band gap markedly.", "r²SCAN+rVV10 can choose the wrong magnetic order, or give one to a crystal that really has none."], "caution": "Some of these results are doubtful; see the notes after them.", "structure": {"cell": {"a": 8.732, "c": 23.89}, "sites": [["Y", "9d", 0.5, 0, 0.5], ["In", "9e", 0.5, 0, 0], ["U", "3b", 0, 0, 0.5], ["Te", "6c", 0, 0, 0.241], ["Te", "18h", 0.167, 0.833, 0.5745]], "relaxed_in": "r²SCAN+rVV10", "starting_structure": "a calculated one from the Alexandria database"}, "values": {"sites": {"Y": {"Vzz_1e21_V_per_m2": 0.52, "asymmetry": 0.65}, "In": {"Vzz_1e21_V_per_m2": -0.88, "asymmetry": 0.12, "isotope": "115In", "quadrupole_coupling_size_MHz": 16.5, "highest_NQR_line_MHz": 2.74}, "U": {"Vzz_1e21_V_per_m2": null}, "Te1": {"Vzz_1e21_V_per_m2": 6.91, "asymmetry": 0.05}, "Te2": {"Vzz_1e21_V_per_m2": -10.6, "asymmetry": 0.73}}}, "ground_state": {"method": "r²SCAN+rVV10", "program": "dft", "energy_above_hull_meV_per_atom": 48, "magnetic_order": "antiferromagnetic"}, "notes_on_the_results": {"notes": ["In 10²¹ V/m², Vzz comes out as +6.21 (asymmetry 0.98) at U. That isn't given as a value, since the f shell may be partly filled, and this calculation can't be relied on for which of its orbitals are filled.", "Among the atoms of In, Vzz lies along 3 different directions.", "The gradients are those of the magnetic state, whose order, uneven filling of the orbitals or slight distortion can give a site a gradient or an asymmetry that the structure's symmetry forbids. Where it makes a site's atoms differ, the largest is given. Vzz runs from −0.88 to −0.82 at In, from +0.37 to +0.52 at Y and from −10.6 to −9.9 at Te2. An NQR line leaves out the hyperfine field of that order, which would split it.", "Where the asymmetry is near 1, Vzz's sign and axis say little.", "The remaining notes are on the crystal's structure and ground state.", "A distortion to a lower symmetry strains the crystal by up to 0.3%, which is averaged out in the structure that is given.", "In r²SCAN+rVV10, a gap as narrow as this crystal's is often half the real one, or less."]}, "run_times": {"this_property": ["r²SCAN+rVV10 single point with electric field gradients, with its SCF unconverged, 6 runs (30 atoms, 98 k-points, spin-polarised): 24 to 54 min each on 16 vCPUs, summing to 3.6 h.", "r²SCAN+rVV10 single point with electric field gradients, 3 runs (30 atoms, 98 k-points, spin-polarised): 27 to 51 min each on 32 vCPUs, summing to 2.0 h.", "r²SCAN+rVV10 single point, with its SCF unconverged (30 atoms, 98 k-points, spin-polarised): 35 min on 16 vCPUs (Intel Xeon).", "r²SCAN+rVV10 single point (30 atoms, 98 k-points, spin-polarised): 28 min on 32 vCPUs (Intel Xeon).", "Together these used 146 vCPU-hours."]}}